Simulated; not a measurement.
{"formula": "HfTiO4", "space_group": "Cmmm", "property": "Seebeck coefficient against doping and temperature", "of": {"carriers": "holes"}, "method": {"name": "Boltzmann equation at a constant relaxation time, on r²SCAN's bands with spin–orbit coupling", "program": "The DFT code and BoltzTraP2 26.3.1", "known_error": "In our only tests with gaps over 1 eV in r²SCAN, on three oxides and TiCoSb, whose gaps reach 2.2 eV, it fell short of all 14 measured coefficients, typically by a third."}, "notes": ["BoltzTraP2 interpolated the bands from 222 k-points that symmetry leaves distinct, and misses further points near the edges by about 1 meV.", "Each mass is that of one parabolic band with as many holes and the same conductivity or Seebeck coefficient.", "The values without an axis are for grains of all orientations side by side.", "While one sign of carrier conducts, the coefficient depends on how the relaxation time changes with energy, and not on its length. The second set of values has scattering in proportion to the density of states, which in doped crystals missed measurements by more, nearly always falling short, and sometimes had the wrong sign.", "Doping only moves the Fermi level in the static crystal's bands, which is crude at 10²¹ per cm³. Phonon drag and polarons are left out, and whether the crystal can be so doped or so heated isn't calculated.", "The remaining notes are on the crystal's structure and ground state.", "The gap in r²SCAN is typically 20 to 30% too narrow, by our tests."], "caution": "Some of these results are doubtful; see the notes after them.", "structure": {"cell": {"a": 6.633, "b": 6.692, "c": 3.101}, "sites": [["Hf", "2a", 0, 0, 0], ["Ti", "2c", 0.5, 0, 0.5], ["O", "4h", 0.205, 0, 0.5], ["O", "4i", 0, 0.3129, 0]], "relaxed_in": "r²SCAN", "starting_structure": "a calculated one from the Alexandria database"}, "values": {"net_doping_per_cm3": [1e+18, 1e+19, 1e+20, 1e+21], "seebeck_coefficient_microvolt_per_K": {"300 K": [584, 386, 196, 58], "600 K": [672, 474, 278, 109], "900 K": [728, 530, 334, 157]}, "seebeck_coefficient_with_scattering_by_density_of_states_microvolt_per_K": {"300 K": [538, 341, 158, 35], "600 K": [624, 426, 233, 68], "900 K": [672, 474, 278, 98]}, "seebeck_coefficient_by_axis_microvolt_per_K": {"a": {"300 K": [584, 386, 196, 58], "600 K": [671, 473, 278, 109], "900 K": [727, 529, 333, 156]}, "b": {"300 K": [582, 385, 194, 57], "600 K": [670, 472, 277, 108], "900 K": [727, 529, 333, 157]}, "c": {"300 K": [586, 389, 198, 59], "600 K": [674, 476, 281, 111], "900 K": [731, 533, 337, 160]}}, "conductivity_over_relaxation_time_1e18_per_ohm_m_s": {"300 K": [0.014, 0.14, 1.4, 14], "600 K": [0.014, 0.14, 1.4, 13], "900 K": [0.013, 0.13, 1.3, 13]}, "conductivity_over_relaxation_time_by_axis_1e18_per_ohm_m_s": {"a": {"300 K": [0.014, 0.14, 1.4, 14], "600 K": [0.014, 0.14, 1.4, 13], "900 K": [0.013, 0.13, 1.3, 13]}, "b": {"300 K": [0.016, 0.16, 1.5, 15], "600 K": [0.015, 0.15, 1.5, 14], "900 K": [0.014, 0.14, 1.4, 14]}, "c": {"300 K": [0.013, 0.13, 1.3, 13], "600 K": [0.013, 0.13, 1.3, 12], "900 K": [0.012, 0.12, 1.2, 12]}}, "fermi_level_below_the_valence_band_top_eV": {"300 K": [-0.11, -0.05, 0.02, 0.18], "600 K": [-0.28, -0.16, -0.03, 0.16], "900 K": [-0.46, -0.28, -0.1, 0.14]}, "conductivity_mass_in_electron_masses": {"300 K": [2.0, 2.0, 2.0, 2.1], "600 K": [2.0, 2.0, 2.0, 2.1], "900 K": [2.1, 2.1, 2.1, 2.2]}, "seebeck_mass_in_electron_masses": {"300 K": [2.0, 2.0, 2.0, 2.0], "600 K": [2.0, 2.0, 2.0, 2.0], "900 K": [2.1, 2.1, 2.1, 2.2]}, "highest_power_factor_over_relaxation_time_1e10_W_per_m_K2_s": {"300 K": 5.9, "600 K": 16, "900 K": 31}, "doping_at_that_power_factor_per_cm3": {"300 K": 2e+20, "600 K": 7e+20, "900 K": 1e+21}, "seebeck_coefficient_at_that_power_factor_microvolt_per_K": {"300 K": 137, "600 K": 135, "900 K": 157}, "gap_of_these_bands_eV": 2.54}, "ground_state": {"method": "r²SCAN", "program": "dft", "energy_above_hull_meV_per_atom": 61, "magnetic_order": "none"}, "notes_on_the_results": {"notes": ["The bands have a gap of 2.54 eV, against a gap of 2.54 eV without spin–orbit coupling.", "Within 0.3 eV of their top, the valence bands have maxima at Γ (one valley).", "The highest power factor is sought among the dopings of 10¹⁷ to 10²¹ per cm³ that give the coefficient the carriers' own sign, and leave the Fermi level within 0.5 eV of the gap. At 900 K it is still rising at one of those limits.", "The remaining notes are on the crystal's structure and ground state.", "Another structure of this formula, one from the Materials Project in space group P1, lies 32 meV per atom below the crystal."]}, "run_times": {"this_property": ["r²SCAN+SOC single point with band energies, 2 runs (6 atoms, 128 k-points): 9 s (bands at 97 k-points) and 12 s (bands at 157 k-points) on 16 vCPUs (AMD EPYC).", "BoltzTraP2, band interpolation and Boltzmann transport (6 atoms, 7 bands, 222 irreducible k-points): 6 s on 4 vCPUs (Intel Xeon).", "BoltzTraP2, band interpolation and search for valleys (6 atoms, 7 bands, 222 irreducible k-points): 2 s on 4 vCPUs (Intel Xeon).", "Together these used 6.1 vCPU-minutes."]}}